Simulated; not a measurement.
{"formula": "Cs2TeI6", "space_group": "Fm-3m", "property": "band gap under pressure", "method": {"name": "r²SCAN+rVV10, from cells of slightly less and more volume with the shape and atoms relaxed, at 0 K", "program": "dft", "known_error": "In our tests of r²SCAN on nine mostly stiff crystals without moments, the gap's dE/d ln V was on average 1.0 eV from the measured one and its dE/dP 7 meV per GPa, though a soft crystal's error per GPa can be many times that."}, "notes": ["The slopes leave out spin–orbit coupling, which can change them.", "The remaining notes are on the crystal's structure and ground state.", "The gap of a halide in r²SCAN+rVV10 is typically 25 to 35% too narrow, by our tests.", "With spin–orbit coupling a gap in r²SCAN+rVV10 is usually too narrow, so it needn't be nearer the real one than the gap without."], "values": {"gap_slope_with_pressure_meV_per_GPa": -155, "gap_slope_with_log_volume_eV": 2.17, "least_direct_gap_slope_with_log_volume_eV": 1.33, "hydrostatic_bulk_modulus_GPa": 14.0}, "structure": {"cell": {"a": 11.683}, "sites": [["Cs", "8c", 0.25, 0.25, 0.25], ["Te", "4a", 0, 0, 0], ["I", "24e", 0.252, 0, 0]], "relaxed_in": "r²SCAN+rVV10", "starting_structure": "a calculated one from the Materials Project"}, "ground_state": {"method": "r²SCAN+rVV10", "program": "dft", "energy_above_hull_meV_per_atom": 0, "band_gap_eV": 1.46, "band_gap_with_spin_orbit_eV": 1.23, "magnetic_order": "none"}, "notes_on_the_results": {"notes": ["With 2% less and more volume (steps of 0.02 in ln V), and the shape and atoms relaxed, the pressure changes by +0.30 and −0.26 GPa, which is a bulk modulus of 14.0 GPa.", "The r²SCAN+rVV10 gap changes by −46 meV when squeezed and by +41 meV when stretched, so dE/d ln V is 2.17 eV and dE/dP is −155.2 meV per GPa.", "The least direct gap changes by −26 meV when squeezed and by +27 meV when stretched, so its dE/d ln V is 1.33 eV and its dE/dP is −94.6 meV per GPa."]}, "run_times": {"this_property": ["r²SCAN+rVV10 relaxation in a fixed cell, 3 runs (9 atoms, 5×5×5 k-mesh): from 7 s (2 steps) to 10 s (3 steps) on 16 vCPUs (AMD EPYC), summing to 25 s.", "r²SCAN+rVV10 single point with band energies, 3 runs (9 atoms, 3×3×3 k-mesh, bands at 9 k-points): 9 s each on 4 vCPUs (AMD EPYC), summing to 27 s.", "Together these used 8.5 vCPU-minutes."]}}